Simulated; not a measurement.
{"series": "CH3C(O)O* → CH3CO* + O*, on the clean faces of conductors", "what_changes": "the face", "about": "These values are gathered from the members' own records, and the series may have further members that aren't given here. A pair of members is compared in the methods that have both. The methods disagree on it if two put it in opposite orders, each by more than any stated margin, and it's otherwise too close to tell if one is within that margin. Signs are counted likewise. A percentage is null where the mean size is within the margin. Agreement between methods doesn't show that they're right.", "quantities": [{"quantity": "the reaction's energy, in eV", "methods_and_checks": ["Plane-wave PAW DFT. rev-vdW-DF2 made the structures and vibrations, from starts that learned potentials proposed, and r²SCAN+rVV10, optB88-vdW and RPBE are single points on those structures. optB88-vdW is close kin to rev-vdW-DF2, so their agreement shows little, and RPBE has no dispersion, so it binds large fragments too weakly. A star marks what is adsorbed. Each fragment is alone in its cell on a clean face, where a film that grows is crowded and rough. Energies are electronic, with no zero-point energy unless they say so. Against 9 binding energies of H, O and small molecules on Ru, Rh and Ir, derived from measurements, the mean absolute error was 0.33 eV (29% of the mean size) in rev-vdW-DF2, 0.49 (43%) in r²SCAN+rVV10, 0.33 (29%) in optB88-vdW and 0.29 (25%) in RPBE. In rev-vdW-DF2, all of them were too strong. RPBE's error is mostly that of NH₃ and two alkanes, which it binds too weakly or not at all. In rev-vdW-DF2, 7 differences between them of over 0.2 eV (0.61 on average) were 25% off, and 100% had the right sign. So rev-vdW-DF2 missed our pass mark (0.2 eV and 25%, with differences under 50% off and 85% right in sign). Trends between faces are barely tested. No measured case had a halogen, a precursor or a large ligand, or was on Mo or a compound."], "members": [{"member": "Cu(111)", "rev-vdW-DF2": 1.58, "r²SCAN+rVV10": 1.48, "optB88-vdW": 1.59, "RPBE": 1.85}, {"member": "Ir(111)", "rev-vdW-DF2": 0.36, "r²SCAN+rVV10": 0.37, "optB88-vdW": 0.38, "RPBE": 0.57}, {"member": "Ir(211)", "rev-vdW-DF2": -0.07, "r²SCAN+rVV10": -0.07, "optB88-vdW": -0.06, "RPBE": 0.04}, {"member": "Pt(111)", "rev-vdW-DF2": 0.64, "r²SCAN+rVV10": 0.54, "optB88-vdW": 0.68, "RPBE": 0.93}, {"member": "Rh(111)", "rev-vdW-DF2": 0.23, "r²SCAN+rVV10": 0.21, "optB88-vdW": 0.25, "RPBE": 0.45}], "agreement": {"margin": 0.05, "all methods but RPBE": {"on_each_member's_sign": {"agree": 5, "disagree": 0}, "on_each_pair's_order": {"agree": 10, "disagree": 0}}, "all methods": {"on_each_member's_sign": {"agree": 4, "disagree": 0, "too_close_to_tell": 1}, "on_each_pair's_order": {"agree": 10, "disagree": 0}}, "r²SCAN+rVV10 against rev-vdW-DF2": {"on_each_member's_sign": {"agree": 5, "disagree": 0}, "on_each_pair's_order": {"agree": 10, "disagree": 0}, "mean_difference": -0.042, "mean_absolute_difference_as_percent_of_the_mean_size": 8.0, "mean_absolute_difference_in_changes_between_members_as_percent_of_their_mean_size": 8.6}, "optB88-vdW against rev-vdW-DF2": {"on_each_member's_sign": {"agree": 5, "disagree": 0}, "on_each_pair's_order": {"agree": 10, "disagree": 0}, "mean_difference": 0.02, "mean_absolute_difference_as_percent_of_the_mean_size": 3.5, "mean_absolute_difference_in_changes_between_members_as_percent_of_their_mean_size": 1.9}, "RPBE against rev-vdW-DF2": {"on_each_member's_sign": {"agree": 4, "disagree": 0, "too_close_to_tell": 1}, "on_each_pair's_order": {"agree": 10, "disagree": 0}, "mean_difference": 0.22, "mean_absolute_difference_as_percent_of_the_mean_size": 38.2, "mean_absolute_difference_in_changes_between_members_as_percent_of_their_mean_size": 11.3}}}, {"quantity": "the barrier, as the rise from the reactants to the highest of them, the top and the products, in eV", "methods_and_checks": ["Plane-wave PAW DFT. rev-vdW-DF2 made the structures and vibrations, from starts that learned potentials proposed, and r²SCAN+rVV10, optB88-vdW and RPBE are single points on those structures. optB88-vdW is close kin to rev-vdW-DF2, so their agreement shows little, and RPBE has no dispersion, so it binds large fragments too weakly. A star marks what is adsorbed. Each fragment is alone in its cell on a clean face, where a film that grows is crowded and rough. Energies are electronic, with no zero-point energy unless they say so. Against 15 barriers of small molecules on Ru, Rh, Ir and NiAl, derived from measurements (three are those of functionals that match molecular beams, one of them RPBE), the mean absolute error was 0.41 eV (46% of the mean size) in rev-vdW-DF2, 0.50 (55%) in r²SCAN+rVV10, 0.35 (39%) in optB88-vdW and 0.16 (18%) in RPBE. On average rev-vdW-DF2 put the 7 from the gas 0.56 eV (77%) too low, the 5 splittings on the surface 0.29 eV (31%) too low and the 3 recombinations 0.28 eV (22%) too high. In rev-vdW-DF2, 29 differences between them of over 0.2 eV (0.87 on average) were 58% off, and 86% had the right sign. So rev-vdW-DF2 missed our pass mark (0.2 eV and 25%, with differences under 50% off and 85% right in sign). RPBE met it. Trends between faces are barely tested. No measured case had a halogen, a precursor or a large ligand, or was on Mo or a silicide."], "members": [{"member": "Cu(111)", "rev-vdW-DF2": 1.81, "r²SCAN+rVV10": 1.77, "optB88-vdW": 1.82, "RPBE": 2.15}, {"member": "Ir(111)", "rev-vdW-DF2": 1.36, "r²SCAN+rVV10": 1.41, "optB88-vdW": 1.41, "RPBE": 1.67}, {"member": "Ir(211)", "rev-vdW-DF2": 1.27, "r²SCAN+rVV10": 1.31, "optB88-vdW": 1.29, "RPBE": 1.57}, {"member": "Pt(111)", "rev-vdW-DF2": 1.46, "r²SCAN+rVV10": 1.48, "optB88-vdW": 1.49, "RPBE": 1.81}, {"member": "Rh(111)", "rev-vdW-DF2": 1.09, "r²SCAN+rVV10": 1.1, "optB88-vdW": 1.13, "RPBE": 1.43}], "agreement": {"margin": 0.05, "all methods but RPBE": {"on_each_member's_sign": {"agree": 5, "disagree": 0}, "on_each_pair's_order": {"agree": 10, "disagree": 0}}, "all methods": {"on_each_member's_sign": {"agree": 5, "disagree": 0}, "on_each_pair's_order": {"agree": 10, "disagree": 0}}, "r²SCAN+rVV10 against rev-vdW-DF2": {"on_each_member's_sign": {"agree": 5, "disagree": 0}, "on_each_pair's_order": {"agree": 10, "disagree": 0}, "mean_difference": 0.016, "mean_absolute_difference_as_percent_of_the_mean_size": 2.3, "mean_absolute_difference_in_changes_between_members_as_percent_of_their_mean_size": 12.9}, "optB88-vdW against rev-vdW-DF2": {"on_each_member's_sign": {"agree": 5, "disagree": 0}, "on_each_pair's_order": {"agree": 10, "disagree": 0}, "mean_difference": 0.03, "mean_absolute_difference_as_percent_of_the_mean_size": 2.1, "mean_absolute_difference_in_changes_between_members_as_percent_of_their_mean_size": 6.1}, "RPBE against rev-vdW-DF2": {"on_each_member's_sign": {"agree": 5, "disagree": 0}, "on_each_pair's_order": {"agree": 10, "disagree": 0}, "mean_difference": 0.328, "mean_absolute_difference_as_percent_of_the_mean_size": 23.5, "mean_absolute_difference_in_changes_between_members_as_percent_of_their_mean_size": 8.0}}}]}